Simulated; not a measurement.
{"material": "amorphous SiO₂/largely crystalline HfO₂ with an oxide layer of 50% Ba and 50% Te", "family": "dipole layers between amorphous silica and largely crystalline hafnia", "design": {"dopant": "Te", "codopant": "Ba", "share": 50}, "added_cations_1e14_per_cm2": {"Ba": 3.63, "Te": 3.63}, "method": "Learned potentials made this structure. NEP89 quenched the two films, and PET-MAD relaxed them, and then, with every mass set to 25 u, melted the middle of the stack at 5000 K, held it at 3200 K for 4.5 ps, cooled it to 1400 K in 9 ps and then to 100 K, and relaxed it. r²SCAN at 500 eV (PAW, Γ point, dipole correction) then relaxed it for up to 12 steps, towards 0.12 eV/Å. Atoms tagged 0 stayed where the potentials put them, and those tagged 2 moved as one body. The undoped stacks' and crystalline oxides' values were calculated beforehand in the DFT code, with the same PAW files. A threshold shift is the vacuum step of a blank, which is the same stack with a layer of HfO₂, less this stack's.", "check_against_measurements": "This method missed its check: for six elements, differences between mean shifts were 0.32 V off, where 0.25 was allowed and predicting no change gives 0.44. That supports a large change's direction, and not its size. The other quantities are unchecked. No measured shift was compared for Ba. No measured shift was compared for Te.", "limits": "There is no silicon channel, gate metal or fixed charge, and the layer was put at the interface by hand. The potentials have no explicit long-range electrostatics. PET-MAD's energies favour large dipoles more than r²SCAN's do, so it probably exaggerates differences between layers. The slab's free faces can set its gap. The melt's height is fixed by an assumed volume for each oxide, which the added thickness mostly repeats.", "note": "This is one small glass. Its step scatters from glass to glass by 0.6 to 1.2 V, depending on the layer, so only the mean of many is a prediction. A state's shares are as the DFT code divides it among the atoms, and another division would give other shares.", "zero_of_the_shifts": "The blank only adds HfO₂ to HfO₂, which should shift nothing, yet its vacuum step lies 0.26 ± 0.05 V from that of the stack with no layer, for an unknown cause. So the zero of these shifts is unsure by about that much, and those from the blank were mostly more negative than the measured ones.", "threshold_shift_of_all_cells_V": {"mean": -1.042, "standard_error": 0.08, "cells": 127, "mean_from_the_stack_with_no_layer": -0.766}, "r2SCAN": {"vacuum_step_hafnia_less_silica_eV": -0.338, "slab_gap_eV": 3.52, "highest_filled_state_shares": {"O": 0.95, "Si": 0.0, "Hf": 0.05, "Te": 0.0, "Ba": 0.0}, "lowest_empty_state_shares": {"O": 0.43, "Si": 0.0, "Hf": 0.06, "Te": 0.48, "Ba": 0.03}, "threshold_shift_V": -0.716, "largest_force_left_eV_per_angstrom": 0.083, "dopants": {"Ba": {"effective_coordination_number": 5.84, "oxygen_bond_angstrom": 2.765, "share_of_its_oxygens_on_Si": 0.27, "share_of_its_oxygens_on_Hf": 0.73}, "Te": {"effective_coordination_number": 3.34, "oxygen_bond_angstrom": 1.945, "share_of_its_oxygens_on_Si": 0.29, "share_of_its_oxygens_on_Hf": 0.64}}, "Si_O_Si_bridges": 45, "oxygens_on_one_Si": 6, "O_O_bonds": 0}, "structure_from_the_learned_potentials": {"cell_angstrom": [10.5, 10.5, 30.0], "elements": "O Si O O O Si Si Si Si O O Si O O Si O O Si O O O Si O O O O O Si Si Si O O O O O Si O Si O Si O O O Si Si O O O Si Si O O Si O Si O O O O O O Si O O Si O O O O O O Si Hf O O Hf O Hf O Hf O O Hf O Hf O O O O O Hf Hf Hf O O Hf O O O Hf O Hf O Hf O O O O Hf Hf Hf Hf O Hf O O O Hf O O O O O Hf O Hf O O O O Hf O O O O Hf O O O O O Hf O O Te O Te O Te O O Ba O O Ba O Ba O O O O Ba Te O", "tags": "00010110100001111010110111100011010001011100000110011110100001100101011122221121112222111111222122112222111122111222211221212211111221112122221111111111111111111111", "positions_angstrom": [[9.705, 2.914, 5.338], [5.353, 4.503, 6.749], [2.316, 9.972, 5.863], [6.218, 3.646, 10.756], [0.91, 6.389, 7.678], [9.531, 6.543, 11.975], [3.844, 1.866, 11.352], [0.956, 6.766, 6.079], [3.1, 7.472, 11.32], [6.154, 0.969, 7.944], [7.594, 1.298, 5.776], [10.492, 2.656, 8.488], [0.578, 3.699, 7.393], [7.27, 8.511, 10.24], [6.609, 2.601, 11.982], [2.056, 7.406, 10.082], [1.674, 9.982, 10.398], [9.18, 1.547, 6.115], [5.394, 10.135, 10.115], [6.654, 5.392, 6.369], [1.104, 4.241, 12.214], [1.817, 10.034, 12.013], [1.204, 1.643, 8.866], [0.528, 9.98, 12.937], [4.667, 7.851, 11.031], [5.241, 1.688, 12.169], [9.105, 5.015, 12.408], [7.882, 5.614, 7.375], [3.874, 9.891, 6.399], [2.011, 6.292, 8.864], [0.498, 6.903, 12.349], [6.48, 6.133, 10.076], [5.508, 2.968, 6.232], [3.134, 5.959, 11.935], [10.183, 0.298, 5.765], [0.75, 9.684, 6.328], [4.953, 0.424, 5.697], [7.733, 7.086, 9.659], [9.308, 1.839, 7.713], [2.367, 4.644, 11.322], [9.836, 0.472, 10.166], [3.346, 3.384, 11.486], [0.666, 5.363, 5.256], [6.073, 1.426, 6.379], [3.725, 6.947, 6.562], [9.153, 5.271, 6.53], [5.13, 4.514, 8.37], [2.01, 4.895, 9.721], [10.165, 3.857, 12.836], [10.303, 4.247, 6.072], [4.221, 5.457, 6.104], [9.75, 3.09, 9.861], [0.732, 0.142, 9.296], [7.707, 1.632, 11.163], [6.319, 4.623, 9.505], [3.804, 10.355, 7.963], [9.881, 2.339, 12.284], [2.442, 7.147, 5.626], [4.506, 8.368, 6.324], [0.769, 9.697, 7.961], [0.193, 8.203, 5.862], [5.876, 8.905, 10.984], [6.418, 9.335, 12.482], [7.91, 7.113, 8.025], [4.909, 0.551, 8.913], [2.719, 8.669, 12.395], [7.689, 4.542, 8.596], [4.096, 1.687, 9.751], [3.37, 6.848, 8.158], [2.85, 0.829, 12.178], [9.118, 6.714, 10.395], [9.278, 1.866, 10.85], [0.938, 6.577, 24.305], [0.929, 2.575, 22.737], [0.937, 5.1, 22.921], [4.435, 1.323, 24.318], [8.301, 9.985, 14.404], [6.952, 7.612, 17.739], [2.687, 5.426, 24.738], [0.623, 4.715, 20.441], [5.343, 8.815, 18.676], [1.92, 3.433, 16.142], [6.185, 3.986, 23.211], [6.187, 0.175, 24.744], [0.934, 1.32, 24.317], [7.933, 10.354, 22.923], [0.376, 9.627, 16.177], [2.495, 3.88, 21.111], [2.616, 1.01, 15.922], [4.131, 6.211, 18.39], [5.765, 0.298, 18.101], [4.759, 8.294, 20.544], [7.936, 6.576, 24.308], [4.432, 7.824, 22.73], [0.935, 10.355, 22.916], [8.895, 9.723, 16.4], [2.684, 2.617, 24.692], [7.931, 2.576, 22.732], [9.901, 1.832, 16.37], [3.609, 2.465, 17.042], [6.188, 7.866, 24.685], [7.935, 1.325, 24.316], [4.436, 10.351, 22.929], [2.685, 3.984, 23.216], [6.654, 1.028, 19.76], [5.824, 6.695, 20.699], [8.231, 2.983, 18.536], [6.719, 9.683, 16.701], [6.185, 9.238, 23.213], [9.684, 9.241, 23.202], [8.194, 9.961, 20.26], [2.067, 9.86, 17.287], [7.892, 8.085, 19.528], [4.436, 6.571, 24.313], [2.679, 7.869, 24.683], [9.678, 2.62, 24.694], [7.931, 7.826, 22.723], [0.961, 7.969, 20.424], [10.058, 6.445, 20.279], [9.686, 5.431, 24.735], [4.435, 5.1, 22.922], [3.552, 3.434, 18.827], [9.686, 7.871, 24.673], [9.979, 1.839, 18.499], [4.432, 2.572, 22.732], [2.684, 9.237, 23.208], [5.732, 6.784, 16.225], [3.178, 8.673, 16.078], [6.551, 4.199, 20.987], [7.358, 5.797, 18.554], [7.723, 6.106, 20.431], [9.687, 0.176, 24.733], [6.186, 5.425, 24.736], [9.894, 9.188, 21.049], [8.757, 10.448, 18.287], [7.753, 2.702, 20.416], [2.681, 0.174, 24.736], [0.536, 3.504, 18.97], [7.935, 5.103, 22.92], [0.938, 7.825, 22.719], [6.182, 2.617, 24.687], [9.684, 3.988, 23.217], [9.338, 4.07, 21.095], [2.789, 8.987, 21.035], [8.472, 9.509, 12.625], [3.793, 0.607, 18.261], [4.029, 6.061, 16.498], [9.282, 1.288, 20.407], [3.84, 4.924, 20.006], [8.605, 7.83, 16.653], [2.228, 6.16, 20.189], [1.122, 7.72, 14.586], [6.236, 9.41, 21.153], [1.432, 8.534, 18.648], [7.348, 3.658, 15.88], [8.543, 7.604, 12.867], [4.855, 10.138, 14.669], [1.176, 0.836, 18.471], [5.47, 1.719, 16.634], [4.609, 4.239, 16.355], [7.066, 3.102, 13.397], [2.494, 1.287, 20.595], [0.885, 2.187, 15.177], [10.238, 3.77, 14.459]]}, "structure_after_r2SCAN": {"cell_angstrom": [10.5, 10.5, 30.0], "elements": "O Si O O O Si Si Si Si O O Si O O Si O O Si O O O Si O O O O O Si Si Si O O O O O Si O Si O Si O O O Si Si O O O Si Si O O Si O Si O O O O O O Si O O Si O O O O O O Si Hf O O Hf O Hf O Hf O O Hf O Hf O O O O O Hf Hf Hf O O Hf O O O Hf O Hf O Hf O O O O Hf Hf Hf Hf O Hf O O O Hf O O O O O Hf O Hf O O O O Hf O O O O Hf O O O O O Hf O O Te O Te O Te O O Ba O O Ba O Ba O O O O Ba Te O", "tags": "00010110100001111010110111100011010001011100000110011110100001100101011122221121112222111111222122112222111122111222211221212211111221112122221111111111111111111111", "positions_angstrom": [[9.705, 2.914, 5.338], [5.353, 4.503, 6.749], [2.316, 9.972, 5.863], [6.174, 3.635, 10.724], [0.91, 6.389, 7.678], [9.592, 6.579, 11.95], [3.836, 1.858, 11.34], [0.956, 6.766, 6.079], [3.094, 7.473, 11.321], [6.154, 0.969, 7.944], [7.594, 1.298, 5.776], [10.492, 2.656, 8.488], [0.578, 3.699, 7.393], [7.242, 8.531, 10.131], [6.606, 2.597, 11.934], [2.056, 7.404, 10.074], [1.682, 9.96, 10.35], [9.18, 1.547, 6.115], [5.367, 10.144, 10.126], [6.654, 5.392, 6.369], [1.094, 4.214, 12.155], [1.794, 10.006, 11.965], [1.204, 1.643, 8.866], [0.406, 9.962, 12.758], [4.662, 7.869, 11.047], [5.236, 1.684, 12.159], [9.117, 5.064, 12.37], [7.882, 5.614, 7.375], [3.874, 9.891, 6.399], [2.011, 6.292, 8.864], [0.578, 6.871, 12.312], [6.509, 6.126, 10.093], [5.508, 2.968, 6.232], [3.15, 5.948, 11.917], [10.183, 0.298, 5.765], [0.75, 9.684, 6.328], [4.953, 0.424, 5.697], [7.743, 7.095, 9.651], [9.308, 1.839, 7.713], [2.375, 4.638, 11.306], [9.833, 0.504, 10.122], [3.348, 3.376, 11.494], [0.666, 5.363, 5.256], [6.073, 1.426, 6.379], [3.725, 6.947, 6.562], [9.153, 5.271, 6.53], [5.13, 4.514, 8.37], [2.029, 4.89, 9.704], [10.146, 3.876, 12.789], [10.303, 4.247, 6.072], [4.221, 5.457, 6.104], [9.748, 3.127, 9.838], [0.73, 0.146, 9.282], [7.683, 1.644, 11.068], [6.319, 4.628, 9.501], [3.804, 10.355, 7.963], [9.842, 2.356, 12.242], [2.442, 7.147, 5.626], [4.506, 8.368, 6.324], [0.769, 9.697, 7.961], [0.193, 8.203, 5.862], [5.899, 8.906, 10.966], [6.526, 9.319, 12.41], [7.91, 7.113, 8.025], [4.909, 0.551, 8.913], [2.678, 8.665, 12.388], [7.689, 4.542, 8.596], [4.092, 1.696, 9.737], [3.37, 6.848, 8.158], [2.821, 0.812, 12.139], [9.146, 6.773, 10.381], [9.255, 1.895, 10.806], [1.134, 6.542, 23.904], [1.126, 2.539, 22.336], [1.134, 5.065, 22.52], [4.632, 1.288, 23.916], [8.467, 10.195, 14.166], [7.201, 7.606, 17.334], [2.884, 5.391, 24.336], [0.815, 4.666, 20.054], [5.537, 8.752, 18.283], [2.099, 3.429, 15.841], [6.382, 3.951, 22.81], [6.384, 0.139, 24.342], [1.131, 1.284, 23.916], [8.13, 10.318, 22.522], [0.6, 9.566, 15.818], [2.699, 3.847, 20.713], [2.708, 0.996, 15.614], [4.287, 6.117, 17.972], [5.957, 0.244, 17.743], [4.955, 8.228, 20.146], [8.133, 6.54, 23.906], [4.629, 7.788, 22.328], [1.132, 10.32, 22.514], [9.144, 9.77, 16.079], [2.881, 2.581, 24.29], [8.127, 2.541, 22.33], [10.159, 1.668, 16.1], [3.81, 2.435, 16.694], [6.385, 7.831, 24.284], [8.132, 1.289, 23.914], [4.633, 10.316, 22.527], [2.882, 3.949, 22.814], [6.826, 0.986, 19.395], [6.058, 6.662, 20.288], [8.46, 2.916, 18.194], [6.957, 9.637, 16.381], [6.382, 9.202, 22.812], [9.881, 9.205, 22.8], [8.378, 9.9, 19.908], [2.249, 9.801, 16.981], [8.098, 8.042, 19.126], [4.633, 6.535, 23.911], [2.876, 7.834, 24.281], [9.875, 2.585, 24.292], [8.128, 7.79, 22.321], [1.142, 7.923, 20.034], [10.247, 6.394, 19.893], [9.883, 5.396, 24.334], [4.632, 5.064, 22.521], [3.791, 3.354, 18.485], [9.883, 7.836, 24.271], [10.214, 1.768, 18.224], [4.629, 2.537, 22.331], [2.881, 9.202, 22.806], [5.968, 6.691, 15.865], [3.338, 8.58, 15.796], [6.746, 4.16, 20.573], [7.605, 5.75, 18.115], [7.946, 6.039, 20.006], [9.884, 0.141, 24.332], [6.383, 5.389, 24.334], [10.092, 9.14, 20.653], [8.975, 10.416, 17.966], [7.932, 2.638, 20.061], [2.878, 0.139, 24.335], [0.765, 3.459, 18.584], [8.132, 5.068, 22.519], [1.135, 7.79, 22.317], [6.379, 2.582, 24.285], [9.88, 3.953, 22.815], [9.528, 4.022, 20.692], [2.976, 8.934, 20.62], [8.668, 9.557, 12.463], [3.978, 0.534, 17.873], [4.255, 6.005, 16.093], [9.462, 1.236, 20.091], [4.028, 4.89, 19.619], [8.875, 7.841, 16.256], [2.423, 6.1, 19.772], [1.114, 7.354, 14.695], [6.411, 9.368, 20.753], [1.55, 8.396, 18.218], [7.552, 3.75, 15.788], [8.692, 7.683, 12.854], [4.975, 10.09, 14.404], [1.386, 0.722, 18.252], [5.658, 1.671, 16.299], [4.792, 4.186, 15.992], [7.136, 3.126, 13.301], [2.824, 1.243, 20.272], [1.068, 2.173, 14.896], [10.277, 3.786, 14.401]]}, "run_times": ["melt and quench of 2 cells with the learned potential PET-MAD, 64 runs (164 atoms): 2,436 to 5,922 s each on 4 vCPUs (AMD EPYC, Intel Xeon).", "r²SCAN relaxation, 127 runs (164 atoms): 134 to 1,048 s each on 16 vCPUs (AMD EPYC, Intel Xeon).", "HSE06 single point, 4 runs (164 atoms): 400 to 877 s each on 16 vCPUs (AMD EPYC, Intel Xeon)."]}